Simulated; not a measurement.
{"formula": "K3Ag2NpCl9", "space_group": "P-3m1", "property": "Mössbauer parameters", "of": {"nucleus": "237Np"}, "method": {"name": "r²SCAN", "program": "dft", "known_error": "In our tests its isomer shifts missed 6 measured ones by 6 mm/s on average, of a range of 92."}, "notes": ["The parameters are for atoms at rest. They are calculated with harder PAW data than usual. Velocities are for the γ ray of 59.54 keV. They are calculated without the U, on the structure and in the magnetic order that r²SCAN+U gave. The coupling is eQVzz, for the ground level's tabulated quadrupole moment Q of +3886 mb (Stone, IAEA, INDC(NDS)-0833, 2021).", "The isomer shift is against NpAl₂, from the density at the nucleus by a straight line that is fitted to the measured shifts of 6 sites. So few sites, of which only one is in a metal, make the known error itself unsure. The one of Np(VI) was missed by 16 mm/s when it was left out of the fit. We haven't compared this nucleus's calculated couplings with measured ones.", "Spin–orbit coupling is left out, which can move the gradients at and beside Np. In our tests it moved some heavy elements' by next to nothing, and Bi's in Bi₂Se₃ by over half.", "The gradients are those of the magnetic state, whose order, uneven filling of the orbitals or slight distortion can give a site a gradient or an asymmetry that the structure's symmetry forbids.", "The remaining notes are on the crystal's structure and ground state.", "The ground state's moments on neptunium are the spins alone, without the orbital moments that spin–orbit coupling brings. The real moments on neptunium, and their order, may be quite different, or they may vanish.", "r²SCAN+U can choose the wrong magnetic order, or give one to a crystal that really has none."], "caution": "The crystal's structure or ground state is in some doubt; see the notes after the results.", "structure": {"cell": {"a": 7.458, "c": 9.444}, "sites": [["K", "1a", 0, 0, 0], ["K", "2d", "1/3", "2/3", 0.2417], ["Ag", "2d", "1/3", "2/3", 0.8413], ["Np", "1b", 0, 0, 0.5], ["Cl", "3e", 0.5, 0, 0], ["Cl", "6i", 0.163, 0.837, 0.6644]], "relaxed_in": "r²SCAN+U (U = 1 eV on Np)", "starting_structure": "a calculated one from the Alexandria database"}, "values": {"sites": {"Np": {"isomer_shift_mm_per_s": -1, "quadrupole_coupling_mm_per_s": null}}}, "ground_state": {"method": "r²SCAN+U", "program": "dft", "energy_above_hull_meV_per_atom": 54, "magnetic_order": "antiferromagnetic"}, "notes_on_the_results": {"notes": ["At Np the calculation gives a quadrupole coupling eQVzz of −12.29 mm/s, from Vzz = −6.28 along c and η = 0.02, with Vzz in 10²¹ V/m².", "No quadrupole coupling is given as a value, since the f shell may be partly filled, and this calculation can't be relied on for which of its orbitals are filled.", "No hyperfine field is given, since at Np it usually comes mostly from the 5f electrons' orbital moment, which needs spin–orbit coupling.", "The remaining notes are on the crystal's structure and ground state.", "The spins lie 7.5 Å or more apart and hardly couple, so they would be paramagnetic at all but the lowest temperatures.", "The electrons with a U may settle in several states, and this is the lowest that a search found in this cell."]}, "run_times": {"this_property": ["r²SCAN single point, 2 runs (30 atoms, spin-polarised): 62 s (12 k-points) and 1.9 min (45 k-points) on 16 vCPUs (Intel Xeon).", "r²SCAN single point with electric field gradients (30 atoms, 45 k-points, spin-polarised, 800 eV cutoff): 6.4 min on 16 vCPUs (Intel Xeon).", "Together these used 2.5 vCPU-hours."]}}